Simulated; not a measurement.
{"formula": "MgZrCl6", "space_group": "P-31c", "property": "orbital make-up of the electronic states", "method": {"name": "r²SCAN+rVV10, with Löwdin's projections of the states", "program": "our DFT code", "known_error": "In our tests on 61 crystals, our DFT code and VASP agreed within 0.05 eV on a centre and 1 point on a share nine times in ten, but another choice of orbitals often changes a share by 10 to 60% of itself, and typically moves a centre by 0.1 eV, or by 0.3 for an early metal's d and 0.7 for a metal's p."}, "notes": ["Our DFT code projects the states on free atoms' orbitals, made orthogonal by Löwdin's method, and our own script averages over energy, so counts and shares are approximate.", "A shell's centre is the mean energy of the middle 80% of its filled states, over all its element's atoms, and its marks are the means around their 10% and 90% points. Its count includes its share of the bonds, so a formally empty shell has one too.", "Energies are from the valence-band top, and states are counted down to −17 eV. A shell may have gaps between its marks, so its centre is a mean and needn't be a level. Weight in a distant band can pull a mark far out, and the centre too.", "The shares of the highest filled and the lowest empty state are means over any states that are degenerate with them. Those within 0.3 eV can differ, since a flatter band nearby can outweigh that state.", "The rest of the states lies in shells that aren't named, such as most elements' outer s, or in no orbital, as between the atoms. Most metals' empty p shells aren't projected on, so their neighbours' counts and shares take in part of that weight.", "The remaining notes are on the crystal's structure and ground state.", "The gap of a halide in r²SCAN+rVV10 is typically 25 to 35% too narrow, by our tests."], "values": {"filled_shells": {"Zr 4d": {"electrons_per_atom": 2.4, "centre_eV": null, "lower_mark_eV": null, "upper_mark_eV": -1.2}, "Cl 3p": {"electrons_per_atom": 5.5, "centre_eV": -1.38, "lower_mark_eV": -2.8, "upper_mark_eV": -0.3}}, "shares_within_0.3_eV_of_the_valence_band_top_percent": {"Cl 3p": 99, "Zr 4d": 1, "the rest": 1}, "shares_within_0.3_eV_of_the_conduction_band_bottom_percent": {"Zr 4d": 79, "Cl 3p": 17, "the rest": 5}, "shares_of_the_highest_filled_state_percent": {"Cl 3p": 99, "the rest": 1}, "shares_of_the_lowest_empty_state_percent": {"Zr 4d": 81, "Cl 3p": 11, "the rest": 8}}, "structure": {"cell": {"a": 6.328, "c": 11.719}, "sites": [["Mg", "2a", 0, 0, 0.25], ["Zr", "2c", "1/3", "2/3", 0.25], ["Cl", "12i", 0.0228, 0.3358, 0.1294]], "relaxed_in": "r²SCAN+rVV10", "starting_structure": "a calculated one, made by putting other elements into a structure from the Materials Project or the Crystallography Open Database and relaxing it with the learned potential PET-OMat"}, "ground_state": {"method": "r²SCAN+rVV10", "program": "our DFT code", "energy_above_hull_meV_per_atom": 0, "magnetic_order": "none"}, "notes_on_the_results": {"notes": ["Part of Zr 4d lies far down, among the s bands, which pull its lower mark down to −11.9 eV, and can pull its centre too, which comes out at −3.10 eV, so neither is given as a value."]}, "run_times": {"this_property": ["Our DFT code, r²SCAN+rVV10 single point with density of states (16 atoms, 75 k-points, 500-point k-mesh for the density of states): 15 s on 16 vCPUs (AMD EPYC)."]}}